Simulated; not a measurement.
{"formula": "Mg2RhPt", "space_group": "P4/mmm", "property": "electric field gradients and quadrupole couplings", "method": {"name": "r²SCAN", "program": "dft", "known_error": "These runs use's own PAW data, which differ from the ground state's."}, "notes": ["The gradients are for atoms at rest. Vzz is the tensor's principal value of largest size. A coupling is the size of eQVzz/h, for the isotope's tabulated quadrupole moment Q (Stone, IAEA, INDC(NDS)-0833, 2021).", "Spin–orbit coupling is left out, which can move the gradients at and beside Pt. In our tests it moved some heavy elements' by next to nothing, and Bi's in Bi₂Se₃ by over half.", "We haven't compared a gradient at Pt with measurement, so the known error doesn't cover it."], "caution": "Some of these results are doubtful; see the notes after them.", "values": {"sites": {"Mg": {"Vzz_1e21_V_per_m2": 0.06, "asymmetry": 0.0, "isotope": "25Mg", "quadrupole_coupling_size_MHz": 0.292, "highest_NQR_line_MHz": 0.088}, "Rh": {"Vzz_1e21_V_per_m2": 1.41, "asymmetry": 0.0}, "Pt": {"Vzz_1e21_V_per_m2": -8.97, "asymmetry": 0.0, "Vzz_axis": "along c"}}}, "structure": {"cell": {"a": 3.115, "c": 6.189}, "sites": [["Mg", "2g", 0, 0, 0.2433], ["Rh", "1c", 0.5, 0.5, 0], ["Pt", "1d", 0.5, 0.5, 0.5]], "relaxed_in": "r²SCAN", "starting_structure": "a calculated one from the Open Quantum Materials Database"}, "ground_state": {"method": "r²SCAN", "program": "dft", "energy_above_hull_meV_per_atom": 28, "magnetic_order": "none"}, "notes_on_the_results": {"notes": ["By Löwdin's projections in the DFT code, Pt's d orbitals hold 9.41 electrons, and dxy + dx²−y² − (dxz + dyz)/2 − dz² is −0.01, with z along the axis of Vzz. These counts move charge from anions to cations, so they compare only between sites with like neighbours, and to about 0.03 electron. A positive imbalance makes Vzz more positive, but uneven p orbitals, which aren't counted, often outweigh it.", "The gradient at Pt is what is left of large parts that cancel.", "At Mg and Rh, a coarser mesh of k-points may change the gradient by up to a quarter, or by 0.04 × 10²¹ V/m² where it is small.", "The remaining notes are on the crystal's structure and ground state.", "The crystal lies 28 meV per atom above another structure of this formula, one from the Materials Project in space group Fm-3m."]}, "run_times": {"this_property": ["r²SCAN single point with electric field gradients (4 atoms, 16,250 k-points): 56 s on 4 vCPUs (Intel Xeon).", "r²SCAN single point with electric field gradients on a coarser k-mesh as a check (4 atoms, 6,498 k-points): 31 s on 4 vCPUs (Intel Xeon).", "r²SCAN single point (4 atoms, 3,388 k-points): 36 s on 4 vCPUs (Intel Xeon).", "Together these used 8.2 vCPU-minutes."]}}